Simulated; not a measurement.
{"title": "Co-reactant's ligand exchange, on α-cristobalite SiO₂(101) with 4.9 single silanols per nm²: first WCl₅ binds at O–H and loses Cl as HCl; and in this step NH₃ replaces the grafted group's Cl with NH₂, releasing HCl", "sort": "co-reactant's ligand exchange", "process": "Steps of this sort occur in a co-reactant's half-cycle of atomic layer deposition. These molecules and this surface are one of many combinations that were calculated for comparison, and need not be a working process.", "equation": "O–WCl₄* + NH₃ → O–WCl₃(NH₂)* + HCl", "notation": "A star marks what is bound to the surface. The atoms before a grafted atom count the surface's hydrogens that its ligands have taken, and it may be bonded to more.", "surface": "α-cristobalite SiO₂(101) with 4.9 single silanols per nm², carrying the product of O–H* + WCl₅ → O–WCl₄* + HCl. Its W atom is bonded to one O and one OH of the face's own", "molecules": ["WCl₅, tungsten pentachloride", "NH₃, ammonia", "HCl, hydrogen chloride"], "series": [{"series": "on several surfaces: first WCl₅ binds at X–H and loses Cl as HCl; and in this step NH₃ replaces the grafted group's Cl with NH₂, releasing HCl", "what_changes": "the surface", "here": "α-cristobalite SiO₂(101) with 4.9 single silanols per nm²"}, {"series": "on α-cristobalite SiO₂(101) with 4.9 single silanols per nm²: first MCl₅ binds at O–H and loses Cl as HCl; and in this step NH₃ replaces the grafted group's Cl with NH₂, releasing HCl", "what_changes": "the central atom M", "here": "W"}, {"series": "on α-cristobalite SiO₂(101) with 4.9 single silanols per nm²: first a precursor of W binds at O–H and loses Cl as HCl; and in this step NH₃ replaces the grafted group's Cl with NH₂, releasing HCl", "what_changes": "the rest of the precursor", "here": "WCl₅"}, {"series": "on α-cristobalite SiO₂(101) with 4.9 single silanols per nm²: first WCl₅ binds at O–H and loses Cl as HCl; and in this step HY replaces the grafted group's Cl with Y, releasing HCl", "what_changes": "the molecule HY", "here": "NH₃"}], "method": {"slab": "The slab was cut from the bulk crystal, with two sheets of tetrahedra. Its lowest layers are held at the bulk's places, and their cut bonds are capped with H. Its top was annealed with the learned potential PET-MAD-S 1.6, and r²SCAN+rVV10 then chose among several forms. The cell has r²SCAN+rVV10's own lattice constants. For this record DFT relaxed all but the 40 held atoms of the slab's 116 (WSi₃₂H₁₅O₆₄Cl₄), in a periodic cell of 12.86 by 12.86 Å at 99° (1.63 nm²) that is 25 Å high.", "dft": "Plane-wave PAW DFT in our DFT code, with a cutoff of 540 eV (around which the plane waves fade out), the Γ point alone, Gaussian smearing of 0.01 eV and a dipole correction. Each gas is one molecule in a box, at the same cutoff. Structures were converged on r²SCAN+rVV10's own forces, to 0.03 eV/Å unless a doubt says otherwise, by our optimiser, in which a learned potential only chooses the next point. Each energy is then a single point with a search for lower electronic states, magnetic ones included. The values in HSE06-D3(BJ), rev-vdW-DF2 and RPBE are such single points on r²SCAN+rVV10's structures, and not those methods' own minima or saddles. RPBE has no dispersion term, so can put a state that dispersion binds, as it does a large adsorbed molecule, far too high.", "search": "Paths were searched with the potential PET-MAD (PET-MAD-S 1.6, learned from r²SCAN without spin), with D3(BJ) added. From 12 choices of reacting atoms it relaxed 212 poses with the bonds half made, tried to climb from 32 of them to saddles, and drove the bonds from 20 other starts, and found 26 paths, repeats included. The choices were of these sorts: at the grafted W, with the molecule's hydrogen going straight to the Cl; at the grafted W, with the molecule's proton passed on by an OH bonded to one Si; at the grafted W, with the molecule's proton passed on by an OH bonded to one Si and one W. A second learned potential made 168 further searches for saddles and relaxed 200 poses of the adsorbed gas. The path that is given began as the second potential's proposal. 4 of the lowest paths were then tried in DFT. The record gives one that runs downhill from the gas if there is one, and otherwise the lowest, preferring those without side reactions. Each saddle has a negative curvature in DFT, and was followed down on both sides. A lower path, or another reaction altogether, may exist. Any barrier between the gas and the path's start wasn't searched for in DFT.", "clusters": "A value “on a cluster” is the slab's in HSE06-D3(BJ), plus the named method's less HSE06-D3(BJ)'s on H8Cl4NO2SiW, which is cut from each structure around the reacting atoms, with H on its 4 cut bonds. A gas is its own cluster. Those runs are our DFT code's, all-electron and scalar-relativistic, with the functionals in x2c-TZVPPall with added diffuse functions, and with no counterpoise correction. Whatever the cluster leaves out, such as most of a molecule's binding by dispersion, stays the hybrid's. As a test of the cut, the change from r²SCAN+rVV10 to HSE06-D3(BJ) in the barrier differs by 0.03 eV between cluster and slab, or 2% of that value.", "zero_point_terms": "They are harmonic, from the vibrations of 12 atoms at and around the reacting bonds, with all the others held. Each is for r²SCAN+rVV10's own states, and needn't suit a method whose value is between others.", "warnings": "The optimiser's points go through the program's interface for dynamics, which can warn of a trajectory's energy whenever the search jumps to an unrelated structure. A real change of electronic state at a given structure shows against its single point, and is then listed as a doubt."}, "known_errors": ["This sort of step missed our check against measurements. Against 4 measured apparent activation energies, of silanes with silica's OH and of water with Al–CH₃, with zero-point terms added, r²SCAN+rVV10 was off by 0.27 eV on average (31% of their mean size), and too low in 2. On the same structures the error was 0.26 eV (30%) in HSE06-D3(BJ), 0.28 eV (33%) in rev-vdW-DF2, 0.48 eV (56%) in RPBE. Of 5 differences over 0.3 eV between those cases, r²SCAN+rVV10 had the right sign in 3, and was off by 0.45 eV (55%) on average. One reference was measured in supercritical CO₂, and one is our slope through two measured rates. No barrier of a metal precursor, or on a nitride, was checked. As a rough test of energies, one molecule's ligand exchanges in r²SCAN+rVV10 released this share of a whole cycle's measured heat, which includes the film's condensation: 72% for Al₂O₃.", "In 97 random steps of this kind, searched with one potential, a second search with twice the tries found a path more than 0.1 eV lower, or one with no barrier, in 16, where barriers averaged 0.9 eV. Three slower ones hadn't ended, and neither search can find a mechanism that wasn't among its routes.", "On our structures, mostly of non-metals, VASP's single points repeated 133 of r²SCAN+rVV10's barriers to 0.008 eV on average (1% of their mean size), and 159 reaction energies to 0.012 eV (1%). A finer k-mesh moved such values by under 0.01 eV on average (under 1%), and by 0.17 eV at most.", "Energies are electronic ones, extrapolated to no smearing, with no zero-point, thermal or entropy terms and no spin–orbit coupling. They hold for this slab and coverage, and the slab's size wasn't varied for this case."], "doubts": ["Some of these results are doubtful; see the notes after them."], "reacting_bonds": {"site_and_mechanism": "at the grafted W, with the molecule's hydrogen going straight to the Cl", "bonds_to_form": ["H118–Cl115", "W112–N117"], "bonds_to_break": ["N117–H118"], "bonds_free_to_break_or_stay": ["W112–Cl115"]}, "outcome": "One saddle was found on the path. The path's largest rise is from the adsorbed complex to the products apart.", "values": [{"quantity": "barrier", "definition": "The energy of the saddle less that of the adsorbed complex. The path itself starts 0.32 eV above the latter, and no barrier between those two was calculated.", "eV": {"r²SCAN+rVV10": 1.67, "HSE06-D3(BJ)": 1.55, "rev-vdW-DF2": 1.53, "RPBE": 1.17, "ωB97M-V on a cluster": 1.57}, "agreement": "The slab's 3 methods with dispersion span 0.14 eV, or 8% of r²SCAN+rVV10's value.", "zero_point_term_to_add_eV": {"r²SCAN+rVV10": -0.18}}, {"quantity": "saddle's energy from the gas", "definition": "The energy of the saddle less that of the reactants apart. It's negative where the saddle lies below the gas's level.", "eV": {"r²SCAN+rVV10": -0.01, "HSE06-D3(BJ)": -0.19, "rev-vdW-DF2": -0.05, "RPBE": -0.19, "ωB97M-V on a cluster": -0.1}, "agreement": "The slab's 3 methods with dispersion agree on the sign, and span 0.18 eV.", "zero_point_term_to_add_eV": {"r²SCAN+rVV10": -0.05}}, {"quantity": "reverse barrier", "definition": "The energy of the saddle less that of the path's end.", "eV": {"r²SCAN+rVV10": 0.32, "HSE06-D3(BJ)": 0.31, "rev-vdW-DF2": 0.3, "RPBE": 0.26, "ωB97M-V on a cluster": 0.3}, "agreement": "The slab's 3 methods with dispersion span 0.02 eV, or 6% of r²SCAN+rVV10's value.", "zero_point_term_to_add_eV": {"r²SCAN+rVV10": -0.02}}, {"quantity": "largest rise", "definition": "Each method's own largest rise from one state to a later one, between the reactants and the products, among the states that it calculated. In r²SCAN+rVV10 it's from the adsorbed complex to the products apart.", "eV": {"r²SCAN+rVV10": 1.85, "HSE06-D3(BJ)": 1.77, "rev-vdW-DF2": 1.71, "RPBE": 1.17, "ωB97M-V on a cluster": 1.74}, "agreement": "The slab's 3 methods with dispersion span 0.14 eV, or 8% of r²SCAN+rVV10's value.", "zero_point_term_to_add_eV": {"r²SCAN+rVV10": -0.22}}, {"quantity": "adsorption energy", "definition": "The energy of the adsorbed complex less that of the reactants apart. It's negative where the gas binds. The value includes a change of the surface's own, in which O104–W112 parted. Only places near the reacting sites were searched.", "eV": {"r²SCAN+rVV10": -1.68, "HSE06-D3(BJ)": -1.74, "rev-vdW-DF2": -1.58, "RPBE": -1.36, "ωB97M-V on a cluster": -1.67}, "agreement": "The slab's 3 methods with dispersion agree on the sign, and span 0.16 eV, or 10% of r²SCAN+rVV10's value. RPBE, without dispersion, has the same sign as r²SCAN+rVV10.", "zero_point_term_to_add_eV": {"r²SCAN+rVV10": 0.13}}, {"quantity": "reaction energy", "definition": "The energy of the products apart less that of the reactants apart. It's negative where the step releases energy. The surface after was relaxed from this path's end, and may not be in its lowest form.", "eV": {"r²SCAN+rVV10": 0.17, "HSE06-D3(BJ)": 0.03, "rev-vdW-DF2": 0.13, "RPBE": -0.29, "ωB97M-V on a cluster": 0.06}, "agreement": "The slab's 3 methods with dispersion agree on the sign, and span 0.14 eV, or 82% of r²SCAN+rVV10's value. RPBE, without dispersion, has the opposite sign to r²SCAN+rVV10.", "zero_point_term_to_add_eV": {"r²SCAN+rVV10": -0.09}}, {"quantity": "reaction energy to the lowest product found", "definition": "The same equation's energy, to the lowest product of a separate search over sites and conformers, which a learned potential proposed and DFT relaxed. No path to that product was calculated. This case's series take this value. Its route or site, before it relaxed: at the grafted W, with the molecule's hydrogen going straight to the Cl. In it W112 is bonded to O98, N117, Cl116, Cl114, Cl115 and O104; N117 is bonded to H119, H120 and W112. It's the lower of the two in r²SCAN+rVV10, but in RPBE the product of the plain reaction energy lies lower.", "eV": {"r²SCAN+rVV10": 0.04, "HSE06-D3(BJ)": 0.03, "rev-vdW-DF2": 0.04, "RPBE": 0.01}, "agreement": "The slab's 3 methods with dispersion agree on the sign, and span 0.01 eV."}, {"quantity": "reaction energy before anything leaves", "definition": "The energy of the path's end less that of the reactants apart.", "eV": {"r²SCAN+rVV10": -0.33, "HSE06-D3(BJ)": -0.5, "rev-vdW-DF2": -0.35, "RPBE": -0.44, "ωB97M-V on a cluster": -0.4}, "agreement": "The slab's 3 methods with dispersion agree on the sign, and span 0.17 eV, or 52% of r²SCAN+rVV10's value. RPBE, without dispersion, has the same sign as r²SCAN+rVV10.", "zero_point_term_to_add_eV": {"r²SCAN+rVV10": -0.04}}, {"quantity": "desorption energy of what leaves", "definition": "The energy of the products apart less that of the path's end. It includes the surface's relaxation afterwards, and no barrier to it was searched for.", "eV": {"r²SCAN+rVV10": 0.5, "HSE06-D3(BJ)": 0.52, "rev-vdW-DF2": 0.48, "RPBE": 0.15, "ωB97M-V on a cluster": 0.46}, "agreement": "The slab's 3 methods with dispersion agree on the sign, and span 0.04 eV, or 8% of r²SCAN+rVV10's value. RPBE, without dispersion, has the same sign as r²SCAN+rVV10.", "zero_point_term_to_add_eV": {"r²SCAN+rVV10": -0.06}}], "rate_constants": {"about": "log₁₀ of rates in s⁻¹ over one saddle at one site, by harmonic transition-state theory. Each takes its method's energies, and r²SCAN+rVV10's quantum vibrations of the atoms that the zero-point terms cover, with those under 50 cm⁻¹ raised to that. The spread is that of the methods with dispersion. It isn't the whole error, since tunnelling, other paths, anharmonic motion and the other atoms' entropy are left out. None is given where a barrier is too low for the theory, or from a molecule that the method binds by under 3kT. They haven't been checked against measurements, and aren't rates of growth or etching.", "tables": [{"of": "From the adsorbed complex over the saddle. The molecule can desorb instead, so this doesn't rank gases by how readily they react. The products lie above this saddle, so the whole step can be far slower.", "rates": [{"celsius": 100, "log10_per_second": {"r²SCAN+rVV10": -6.3, "HSE06-D3(BJ)": -4.7, "rev-vdW-DF2": -4.4, "RPBE": 0.5, "ωB97M-V on a cluster": -5.0}, "spread_in_decades": 1.9}, {"celsius": 200, "log10_per_second": {"r²SCAN+rVV10": -1.9, "HSE06-D3(BJ)": -0.6, "rev-vdW-DF2": -0.4, "RPBE": 3.4, "ωB97M-V on a cluster": -0.9}, "spread_in_decades": 1.5}, {"celsius": 300, "log10_per_second": {"r²SCAN+rVV10": 1.0, "HSE06-D3(BJ)": 2.0, "rev-vdW-DF2": 2.2, "RPBE": 5.4, "ωB97M-V on a cluster": 1.8}, "spread_in_decades": 1.2}, {"celsius": 400, "log10_per_second": {"r²SCAN+rVV10": 3.0, "HSE06-D3(BJ)": 3.9, "rev-vdW-DF2": 4.0, "RPBE": 6.8, "ωB97M-V on a cluster": 3.7}, "spread_in_decades": 1.0}]}, {"of": "Backwards from the path's end over the saddle. The molecule can desorb instead, so this doesn't rank gases by how readily they react.", "rates": [{"celsius": 100, "log10_per_second": {"r²SCAN+rVV10": 8.9, "HSE06-D3(BJ)": 9.1, "rev-vdW-DF2": 9.2, "RPBE": 9.8, "ωB97M-V on a cluster": 9.2}, "spread_in_decades": 0.3}, {"celsius": 200, "log10_per_second": {"r²SCAN+rVV10": 9.8, "HSE06-D3(BJ)": 10.0, "rev-vdW-DF2": 10.1, "RPBE": null, "ωB97M-V on a cluster": 10.1}, "spread_in_decades": 0.3}, {"celsius": 300, "log10_per_second": {"r²SCAN+rVV10": 10.4, "HSE06-D3(BJ)": 10.6, "rev-vdW-DF2": 10.7, "RPBE": null, "ωB97M-V on a cluster": 10.7}, "spread_in_decades": 0.3}, {"celsius": 400, "log10_per_second": {"r²SCAN+rVV10": 10.9, "HSE06-D3(BJ)": 11.0, "rev-vdW-DF2": 11.1, "RPBE": null, "ωB97M-V on a cluster": 11.1}, "spread_in_decades": 0.2}]}]}, "notes": ["The first search's path had its top at -0.01 eV from the reactants apart in r²SCAN+rVV10, and a saddle at which none of the step's bonds was clearly changing. So the search was repeated from another seed. That gave a path whose saddles and end reach -0.01 eV, and whose last energy, with any further reactions, is +0.17 eV. It was less sound or not clearly better, so this record gives the first. The first's last energy is +0.17 eV."], "states": {"about": "All of these are r²SCAN+rVV10's, unless a key names another method. An atom's number is its place in the cell, and a bonded neighbour is any atom within about 1.3 times the sum of the covalent radii, which at a saddle can be a mere contact. Energies count from the surface before the step, with any arriving gas far away. An imaginary wavenumber is from DFT's curvature along a direction that the optimiser's model gave, so its size is a lower limit. Stiff vibrations are the harmonic ones above 1300 cm⁻¹, of the atoms around the reacting bonds alone. Atoms' moments are Hirshfeld's. A slab's gap and edges are those of the whole thin slab at its k-points, surface states and underside included, so they aren't the material's own. Where a molecule has no bound empty level, its LUMO is a state of its box. The dipole is the whole cell's, and is positive where its positive end is on top.", "in_order": [{"state": "the surface before the step", "is": "a minimum", "lengths_Å": {"W112–Cl115": 2.36}, "stiff_vibrations_per_cm": [3471], "bonded_neighbours_Å": {"W112": "O98 1.86, O104 2.32, Cl113 2.25, Cl116 2.28, Cl114 2.33, Cl115 2.36", "Cl115": "W112 2.36"}, "bader_charges_e": {"W112": 2.48, "Cl115": -0.56}, "moments_muB": {"cell": 1.0, "W112": 0.74}, "gap_eV": {"r²SCAN+rVV10": 0.96, "HSE06-D3(BJ)": 2.03}, "band_edges_from_the_vacuum_eV": {"r²SCAN+rVV10": {"highest_filled": -5.93, "lowest_empty": -4.97}, "HSE06-D3(BJ)": {"highest_filled": -6.7, "lowest_empty": -4.67}}, "dipole_e_Å": -0.51}, {"state": "the arriving gas", "is": "a molecule of NH₃", "lengths_Å": {"N117–H118": 1.01}, "stiff_vibrations_per_cm": [1670, 1671, 3475, 3592, 3594], "bonded_neighbours_Å": {"N117": "H120 1.01, H118 1.01, H119 1.01", "H118": "N117 1.01"}, "bader_charges_e": {"N117": -1.05, "H118": 0.35}, "homo_lumo_gap_eV": {"r²SCAN+rVV10": 6.23, "HSE06-D3(BJ)": 6.76}}, {"state": "the adsorbed complex", "is": "a minimum off the path, the lowest that was found with the gas whole, which may lie at another site", "energy_eV": -1.68, "lengths_Å": {"N117–H118": 1.02, "N117–W112": 2.24, "H119–O104": 2.03}, "stiff_vibrations_per_cm": [1324, 1644, 1662, 3345, 3494, 3554, 3631], "bonded_neighbours_Å": {"O104": "H108 0.97, Si81 1.63", "W112": "O98 1.85, N117 2.24, Cl113 2.29, Cl116 2.29, Cl114 2.32, Cl115 2.41", "N117": "H120 1.01, H118 1.02, H119 1.02, W112 2.24", "H118": "N117 1.02", "H119": "N117 1.02"}, "bader_charges_e": {"O104": -1.46, "W112": 2.49, "N117": -1.14, "H118": 0.42, "H119": 0.46, "sum over the atoms from the gas": 0.17}, "moments_muB": {"cell": 1.0, "W112": 0.76}, "gap_eV": {"r²SCAN+rVV10": 1.03, "HSE06-D3(BJ)": 2.1}, "dipole_e_Å": -0.24, "other_bonds_since_the_reactants": "O104–W112 parted"}, {"state": "the path's start", "is": "a minimum", "energy_eV": -1.36, "lengths_Å": {"H118–Cl115": 2.78, "W112–N117": 2.29, "N117–H118": 1.02, "W112–Cl115": 2.38}, "other_bonds_since_the_reactants": "O104–W112 parted"}, {"state": "the saddle", "is": "a saddle", "energy_eV": -0.01, "lengths_Å": {"H118–Cl115": 1.31, "W112–N117": 1.94, "N117–H118": 1.97, "W112–Cl115": 4.46}, "angles_deg": {"N117–H118–Cl115": 160, "W112–Cl115–H118": 16, "H118–N117–W112": 111, "Cl115–W112–N117": 40}, "imaginary_wavenumber_per_cm": 145, "stiff_vibrations_per_cm": [1534, 2515, 3481, 3589, 3891], "bonded_neighbours_Å": {"W112": "O98 1.82, N117 1.94, Cl114 2.27, Cl116 2.30, Cl113 2.35", "Cl115": "H118 1.31", "N117": "H120 1.01, H119 1.01, W112 1.94", "H118": "Cl115 1.31"}, "bader_charges_e": {"W112": 2.46, "Cl115": -0.37, "N117": -1.21, "H118": 0.35}, "moments_muB": {"cell": 1.0, "W112": 0.75}, "gap_eV": {"r²SCAN+rVV10": 1.25, "HSE06-D3(BJ)": 2.33}, "dipole_e_Å": 0.21, "other_bonds_since_the_reactants": "O104–W112 parted"}, {"state": "the path's end", "is": "a minimum", "energy_eV": -0.33, "lengths_Å": {"H118–Cl115": 1.33, "W112–N117": 1.89, "N117–H118": 3.56, "W112–Cl115": 4.64}, "stiff_vibrations_per_cm": [1544, 2305, 3490, 3599, 3641], "bonded_neighbours_Å": {"W112": "O98 1.83, N117 1.89, Cl114 2.27, Cl113 2.34, Cl116 2.34", "Cl115": "H118 1.33", "N117": "H119 1.01, H120 1.01, W112 1.89", "H118": "Cl115 1.33"}, "bader_charges_e": {"W112": 2.46, "Cl115": -0.44, "N117": -1.18, "H118": 0.41}, "moments_muB": {"cell": 1.0, "W112": 0.77}, "gap_eV": {"r²SCAN+rVV10": 1.19, "HSE06-D3(BJ)": 2.26}, "dipole_e_Å": -0.09, "other_bonds_since_the_reactants": "O104–W112 parted"}, {"state": "the surface after the step", "is": "a minimum", "lengths_Å": {"W112–N117": 1.91}, "stiff_vibrations_per_cm": [1540, 3485, 3595, 3712], "bonded_neighbours_Å": {"W112": "O98 1.82, N117 1.91, Cl114 2.27, Cl116 2.33, Cl113 2.34", "N117": "H119 1.01, H120 1.01, W112 1.91"}, "bader_charges_e": {"W112": 2.47, "N117": -1.2}, "moments_muB": {"cell": 1.0, "W112": 0.76}, "gap_eV": {"r²SCAN+rVV10": 1.23, "HSE06-D3(BJ)": 2.31}, "band_edges_from_the_vacuum_eV": {"r²SCAN+rVV10": {"highest_filled": -5.87, "lowest_empty": -4.63}, "HSE06-D3(BJ)": {"highest_filled": -6.61, "lowest_empty": -4.3}}, "dipole_e_Å": -0.04, "other_bonds_since_the_reactants": "O104–W112 parted"}, {"state": "the leaving gas", "is": "a molecule of HCl", "lengths_Å": {"H118–Cl115": 1.28}, "stiff_vibrations_per_cm": [2972], "bonded_neighbours_Å": {"Cl115": "H118 1.28", "H118": "Cl115 1.28"}, "bader_charges_e": {"Cl115": -0.29, "H118": 0.29}, "homo_lumo_gap_eV": {"r²SCAN+rVV10": 7.77, "HSE06-D3(BJ)": 8.29}}]}, "structures": {"about": "Positions in Å of the reacting groups and the atoms that hold them, with the vacuum along +z. The slab is periodic in its plane, so two bonded atoms may be printed a cell apart. The minima and saddles are r²SCAN+rVV10's.", "the path's start": "O98 1.23 11.10 13.83; W112 1.08 10.93 15.62; Cl113 -0.63 12.44 16.07; Cl114 -0.46 9.22 15.62; Cl115 2.62 12.65 16.19; Cl116 2.80 9.39 15.91; N117 0.95 10.64 17.89; H118 1.58 11.27 18.37; H119 0.00 10.82 18.22; H120 1.20 9.69 18.13", "the saddle": "O98 1.27 11.10 13.87; W112 0.80 10.53 15.53; Cl113 -0.80 12.20 15.92; Cl114 -0.83 8.99 15.86; Cl115 3.54 13.99 16.17; Cl116 2.37 8.86 15.67; N117 1.79 11.39 16.96; H118 2.92 12.83 16.25; H119 1.36 12.11 17.53; H120 2.55 10.91 17.43", "the path's end": "O98 1.17 11.13 13.85; W112 0.84 10.80 15.62; Cl113 -1.28 11.78 15.58; Cl114 -0.06 8.96 16.59; Cl115 4.05 14.12 15.93; Cl116 2.96 9.85 15.91; N117 1.37 12.18 16.79; H118 4.48 13.04 15.30; H119 0.76 12.96 17.03; H120 2.31 12.29 17.14"}, "notes_on_the_results": {"doubts": ["Another proposed path, which might be lower, came to nothing in DFT. It reacted in another way first.", "At the saddle none of the step's own bonds is clearly forming or breaking: each is either well beyond a bond's length or little changed by the unstable mode, in which H108 moves most. So it's either a very loose saddle or that of another motion on the way, such as a group's turning. Values that rest on it are this path's, and a better path may lie lower."]}, "run_times": ["search for the lowest product with the learned potential PET-MAD and D3(BJ), 2 runs (118 to 120 atoms): 399 to 468 s each on 16 vCPUs (AMD EPYC).", "first guesses at the step's saddles with the learned potential PET-MAD and D3(BJ), 3 runs (118 to 120 atoms): 342 to 566 s each on 16 vCPUs (AMD EPYC, Intel Xeon).", "relaxations with a learned potential, and not DFT, 4 runs (116 to 120 atoms): 25 to 60 s each on one shared H100.", "checks of the proposed structures with the learned potential PET-MAD and D3(BJ), 4 runs (118 to 120 atoms): 37 to 300 s each on 8 vCPUs (AMD EPYC, Intel Xeon).", "r²SCAN+rVV10 relaxation in our DFT code, with the learned potential PET-MAD choosing the steps, 22 runs (112 to 120 atoms): 32 to 504 s each on 16 vCPUs (AMD EPYC, Intel Xeon).", "r²SCAN+rVV10 single point in our DFT code, with a search for lower electronic states, 28 runs (112 to 120 atoms): 43 to 446 s each on 16 vCPUs (AMD EPYC, Intel Xeon).", "r²SCAN+rVV10 relaxation of a molecule in our DFT code, with the learned potential PET-MAD choosing the steps, 4 runs (2 to 6 atoms): 14 to 123 s each on 8 vCPUs (AMD EPYC, Intel Xeon).", "r²SCAN+rVV10 single point of a molecule in our DFT code, with a search for lower electronic states, 4 runs (2 to 6 atoms): 16 to 49 s each on 8 vCPUs (AMD EPYC, Intel Xeon).", "search for the step's paths with the learned potential PET-MAD and D3(BJ), 2 runs (120 atoms): 6,482 to 10,324 s each on 16 vCPUs (AMD EPYC).", "searches for saddles and their ends with a learned potential, and not DFT, 6 runs (120 atoms): 31 to 586 s each on one shared H100.", "turning groups about their bonds, with no energies, 2 runs: 2 to 3 s each on 4 vCPUs (AMD EPYC, Intel Xeon).", "r²SCAN+rVV10 search for saddles and their ends in our DFT code, with the learned potential PET-MAD choosing the steps, 2 runs (120 atoms): 6,755 to 12,469 s each on 16 vCPUs (Intel Xeon).", "rev-vdW-DF2 single point in our DFT code, with a search for lower electronic states, 2 runs (116 to 118 atoms): 107 to 276 s each on 16 vCPUs (AMD EPYC, Intel Xeon).", "RPBE single point in our DFT code, with a search for lower electronic states, 2 runs (116 to 118 atoms): 75 to 166 s each on 16 vCPUs (AMD EPYC, Intel Xeon).", "HSE06-D3(BJ) single point in our DFT code, with a search for lower electronic states (118 atoms): 25 s on one H100.", "ωB97M-V single point in our DFT code, with a search for lower electronic states (118 atoms): 53 s on one H100.", "rev-vdW-DF2 single point of a molecule in our DFT code, with a search for lower electronic states, 3 runs (2 to 4 atoms): 10 to 21 s each on 8 vCPUs (AMD EPYC, AMD EPYC 9755, Intel Xeon).", "RPBE single point of a molecule in our DFT code, with a search for lower electronic states, 3 runs (2 to 4 atoms): 6 to 10 s each on 8 vCPUs (AMD EPYC, Intel Xeon).", "HSE06-D3(BJ) single point of a molecule in our DFT code, with a search for lower electronic states, 3 runs (2 to 4 atoms): 10 to 26 s each on 8 vCPUs (AMD EPYC, Intel Xeon).", "HSE06-D3(BJ) single point in our DFT code, with a search for lower electronic states (116 atoms): 20 s on one H200.", "rev-vdW-DF2 single points on 4 structures in our DFT code, with a search for lower electronic states, 2 runs (120 atoms): 255 to 264 s each on 16 vCPUs (AMD EPYC).", "RPBE single points on 4 structures in our DFT code, with a search for lower electronic states, 2 runs (120 atoms): 536 to 686 s each on 16 vCPUs (Intel Xeon).", "HSE06-D3(BJ) single points on 4 structures in our DFT code, with a search for lower electronic states, 2 runs (120 atoms): 68 to 69 s each on one H100.", "r²SCAN+rVV10 force constants by finite differences in our DFT code, 8 runs (116 to 120 atoms): 838 to 2,256 s each on 16 vCPUs (AMD EPYC, AMD EPYC 9755, Intel Xeon, Intel Xeon 6975P-C).", "r²SCAN+rVV10 force constants by finite differences in our DFT code, 3 runs (2 to 4 atoms): 42 to 48 s each on 8 vCPUs (AMD EPYC, AMD EPYC 9755, Intel Xeon).", "single points of a molecule or a capped cluster in HSE06-D3(BJ), ωB97M-V, r²SCAN+rVV10, in a triple-zeta basis, in our DFT code, 7 runs (2 to 17 atoms): 3 to 157 s each on 8 vCPUs (AMD EPYC, AMD EPYC 9755)."]}